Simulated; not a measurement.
{"formula": "HgAsP", "space_group": "P3m1", "property": "phonon spectrum", "method": {"name": "harmonic phonons by finite displacements in r²SCAN+rVV10", "program": "The DFT code for the forces and phonopy 4.13 for the interpolation, with our own scripts for the force constants and sums", "known_error": "In our tests of r²SCAN on insulators without moments, the highest optical frequency at Γ, without any longitudinal shift, was typically 1.3% from the measured one (91 crystals) and the entropy at 298 K 1.2% (62), with nine in ten within about 6 and 4%, but one soft polar mode was 30% too low."}, "notes": ["The force constants are from frozen waves at 4 distinct wavevectors, on a superlattice that is at least 6 Å across.", "The LO–TO splitting is from Born charges and ε∞ found by perturbation theory with r²SCAN.", "The sums over the modes are given whether or not the crystal survives to each temperature, and leave out anharmonicity and thermal expansion.", "An instability between the calculated wavevectors could be missed, as could a weak one to a uniform strain.", "The Debye temperature is that of a Debye spectrum with the same mean frequency, and can lie far from the usual one, which rests on the sound waves.", "The dispersion's lines are in the reciprocal axes of the conventional cell, and run from Γ up to the wave that doubles the primitive cell. A point with * is interpolated, which is least sure for the lowest branches, and can make a real mode imaginary. At ζ = 0 the longitudinal modes have their shift for that direction. On a superlattice under 10 Å across, a low mode with * can be off by half or more, as one was in our test of HfVGe. Here the interpolation may well make the lowest modes too soft.", "A negative frequency is an imaginary one.", "Wavevectors q are in the reciprocal axes of the conventional cell.", "The values leave out spin–orbit coupling.", "The remaining notes are on the crystal's structure and ground state.", "Without spin–orbit coupling, a narrow gap in r²SCAN+rVV10 of a compound of Sb, Te, Hg or Tl can be too wide as well as too narrow."], "caution": "Some of these results are doubtful; see the notes after them.", "values": {"has_imaginary_modes": null, "highest_frequency_cm-1": 429, "optical_frequencies_at_gamma_cm-1": [15, 15, 46, 340, 340, 429], "frequencies_at_zone_boundary_cm-1": {"A": [9, 9, 16, 16, 27, 52, 340, 340, 428], "L": [16, 29, 41, 98, 101, 145, 318, 325, 380], "M": [18, 30, 40, 97, 107, 136, 319, 323, 381]}, "dispersion_cm-1": {"(ζ, 0, 0)": {"ζ = 0": [0, 0, 0, 15, 16, 46, 340, 340, 429], "ζ = 1/8*": [-8, 11, 18, 37, 38, 68, 337, 344, 418], "ζ = 1/4*": [14, 20, 29, 33, 67, 121, 330, 347, 393], "ζ = 3/8*": [17, 30, 37, 72, 89, 144, 322, 333, 381], "ζ = 1/2": [18, 30, 40, 97, 107, 136, 319, 323, 381]}, "(ζ, ζ, 0)": {"ζ = 0": [0, 0, 0, 15, 16, 46, 340, 340, 429], "ζ = 1/6*": [15, 29, 31, 35, 89, 123, 327, 352, 382], "ζ = 1/4*": [25, 30, 36, 72, 121, 137, 322, 346, 359], "ζ = 1/3*": [31, 32, 33, 91, 100, 160, 331, 335, 349], "ζ = 1/2": [18, 30, 40, 97, 107, 136, 319, 323, 381]}, "(0, 0, ζ)": {"ζ = 0": [0, 0, 0, 15, 16, 46, 340, 340, 429], "ζ = 1/8*": [4, 4, 11, 15, 15, 47, 340, 340, 429], "ζ = 1/4*": [6, 6, 16, 16, 21, 49, 340, 340, 428], "ζ = 3/8*": [8, 8, 16, 16, 26, 51, 340, 340, 428], "ζ = 1/2": [9, 9, 16, 16, 27, 52, 340, 340, 428]}}, "density_of_states": {"bin_width_cm-1": 25, "percent_of_modes": [14, 25, 5, 8, 7, 7, 1, 0, 0, 0, 0, 0, 6, 15, 5, 5, 2, 0]}, "mean_frequency_cm-1": 156, "mean_frequency_by_element_cm-1": {"Hg": 27, "As": 160, "P": 282}, "debye_temperature_of_the_mean_frequency_K": 299, "widest_gap_cm-1": 155, "branch_groups": [{"branches": 6, "range_cm-1": [0, 163], "kinetic_energy_percent": {"Hg": 50, "As": 37, "P": 13}}, {"branches": 3, "range_cm-1": [318, 429], "kinetic_energy_percent": {"P": 74, "As": 26}}], "zero_point_energy_meV_per_atom": 29.0, "vibrational_free_energy_meV_per_atom": {"50 K": 25, "100 K": 15, "200 K": -18, "298 K": -62, "600 K": -238, "1000 K": -530}, "vibrational_entropy_J_per_K_mol_atoms": {"50 K": 14.8, "100 K": 24.9, "200 K": 38.1, "298 K": 47.0, "600 K": 63.7, "1000 K": 76.3}, "isochoric_heat_capacity_J_per_K_mol_atoms": {"50 K": 12.7, "100 K": 16.7, "200 K": 21.3, "298 K": 23.1, "600 K": 24.4, "1000 K": 24.8}, "isochoric_specific_heat_at_298_K_J_per_g_K": 0.226, "mean_on_site_force_constant_N_per_m": {"Hg": 10, "As": 174, "P": 170}, "rms_displacement_along_one_axis_at_298_K_Å": null, "rms_displacement_along_one_axis_at_0_K_Å": null, "rms_displacement_by_axis_at_298_K_Å": null}, "structure": {"cell": {"a": 3.414, "c": 7.417}, "sites": [["Hg", "1a", 0, 0, 0], ["As", "1b", "1/3", "2/3", 0.4239], ["P", "1c", "2/3", "1/3", 0.6001]], "relaxed_in": "r²SCAN+rVV10", "starting_structure": "a calculated one from the Alexandria database"}, "ground_state": {"method": "r²SCAN+rVV10", "program": "dft", "energy_above_hull_meV_per_atom": 66, "magnetic_order": "none"}, "notes_on_the_results": {"notes": ["No mode is imaginary at the wavevectors that were calculated. Between them the interpolation dips to 11i cm⁻¹ in a few modes, which is probably its own error. Calculated directly at q = (1/6, 0, 0), where it gave 9i, the lowest mode is 13 cm⁻¹.", "The optical frequencies at Γ are without the shift of the longitudinal modes, which takes none above the highest.", "The zone's boundary is listed only where a wave doubles the cell. The softest mode there has 100% of its kinetic energy on Hg, and moves the atoms mostly perpendicular to c. Hg moves furthest.", "The displacements are unsettled and may be far off, and the sums at 50 to 200 K are less sure than the rest, since they rest on the longest waves, which the interpolation makes too soft.", "A mode at Γ or on the zone's boundary is too soft, beside the calculation's noise, to be sure of its frequency or that it's real."]}, "run_times": {"this_property": ["r²SCAN+rVV10 single point, 8 runs (3 atoms): from 14 s to 31 s (both of those: 864 k-points) on 4 vCPUs (AMD EPYC), summing to 3.5 min.", "r²SCAN+rVV10 single point, 21 runs: from 11 s (6 atoms, 432 k-points) to 39 s (18 atoms, 120 k-points) on 16 vCPUs (AMD EPYC), summing to 7.4 min.", "r²SCAN DFPT permittivity and Born charges with their ground state (3 atoms, 405 k-points, 1,944-point k-mesh for the density and further k-points of its own for the field's response): 2.4 min on 4 vCPUs (AMD EPYC).", "phonopy, phonon spectrum and thermal properties from given force constants (3 atoms): 3 s on 4 vCPUs (AMD EPYC).", "phonopy, phonon density of states from given force constants (3 atoms): 2 s on 4 vCPUs (AMD EPYC).", "phonopy, phonon dispersion from given force constants (3 atoms): 2 s on 4 vCPUs (AMD EPYC).", "Together these used 2.4 vCPU-hours."]}}